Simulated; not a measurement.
{"formula": "C8H14O6", "space_group": "P2_1", "property": "spin–orbit splittings at the band edges", "method": {"name": "r²SCAN with spin–orbit coupling", "program": "dft", "known_error": "In our tests on 11 semiconductors with no atom heavier than tellurium, r²SCAN's split-off energies were typically 5% under the measured ones (in Carrier and Wei, arXiv:cond-mat/0403409), while its gaps are usually too narrow, and its spin splittings have had only one test against measurement (Sakano et al., arXiv:1205.3005)."}, "notes": ["The bands, and so the gap, were made self-consistent with spin–orbit coupling, with no atom moved.", "Coordinates of k are in the reciprocal axes of the conventional cell.", "The remaining notes are on the crystal's structure and ground state.", "In a crystal of molecules, the gap in r²SCAN+rVV10 was typically 35 to 45% narrower than by G₀W₀ in our tests."], "values": {"r²SCAN_gap_without_the_coupling_eV": 6.25, "r²SCAN_gap_with_the_coupling_eV": 6.25, "valence_top_at": "near k = (0.5, 0.33, −0.5)", "conduction_bottom_at": "zone-boundary point k = (0.5, 0, −0.5)", "valence_spin_splitting_meV": 1, "conduction_spin_splitting_meV": 0, "conduction_spin_splitting_coefficient_α_eV_Å": "under 0.05"}, "structure": {"cell": {"a": 4.77, "b": 6.694, "c": 13.548, "beta": 94.65}, "sites": [["C", "2a", 0.0388, 0, 0.293], ["C", "2a", 0.0618, 0.6841, 0.765], ["C", "2a", 0.0818, 0.0536, 0.4016], ["C", "2a", 0.0932, 0.6378, 0.8744], ["C", "2a", 0.1817, 0.3836, 0.3568], ["C", "2a", 0.1843, 0.2817, 0.8244], ["C", "2a", 0.2846, 0.4565, 0.8921], ["C", "2a", 0.3963, 0.5464, 0.3701], ["H", "2a", 0.0222, 0.9271, 0.6172], ["H", "2a", 0.0968, 0.5766, 0.167], ["H", "2a", 0.114, 0.1008, 0.101], ["H", "2a", 0.046, 0.8493, 0.9684], ["H", "2a", 0.1189, 0.5989, 0.5705], ["H", "2a", 0.1715, 0.9298, 0.4461], ["H", "2a", 0.2429, 0.9548, 0.2681], ["H", "2a", 0.267, 0.7312, 0.7409], ["H", "2a", 0.3421, 0.1627, 0.8284], ["H", "2a", 0.3198, 0.6794, 0.3308], ["H", "2a", 0.443, 0.5821, 0.4481], ["H", "2a", 0.4108, 1.0001, 0.6612], ["H", "2a", 0.4744, 0.3535, 0.0179], ["H", "2a", 0.497, 0.4962, 0.8737], ["O", "2a", 0.0718, 0.7148, 0.1458], ["O", "2a", 0.1392, 0.341, 0.2533], ["O", "2a", 0.1615, 0.3443, 0.7227], ["O", "2a", 0.1983, 0.8072, 0.9283], ["O", "2a", 0.2804, 0.2138, 0.4106], ["O", "2a", 0.2866, 0.4011, 0.9926]], "relaxed_in": "r²SCAN+rVV10", "starting_structure": "a measured one from the Crystallography Open Database"}, "ground_state": {"method": "r²SCAN+rVV10", "program": "dft", "energy_above_hull_meV_per_atom": 216, "magnetic_order": "none"}, "notes_on_the_results": {"notes": ["Without the coupling, neither edge is a threefold level that lies clear of the other bands, so no split-off energy is given.", "Spins at the valence edge: the band's two branches lie within 1 meV of each other. The edge lies 0.156 Å⁻¹ from the zone-boundary point k = (0.5, 0.5, −0.5), where time reversal makes them meet, and 20 meV higher than the band there. That is more than the splitting, so the edge has been moved by something else, and no linear coefficient describes it.", "Spins at the conduction edge: the band's two branches lie within 1 meV of each other. Near the zone-boundary point k = (0.5, 0, −0.5) they have no splitting that is linear in k, or one with a coefficient under 0.05 eV Å.", "The remaining notes are on the crystal's structure and ground state.", "Its volume ends 6% smaller than in the measured structure from which it began. The calculation leaves out thermal and zero-point expansion."]}, "run_times": {"this_property": ["r²SCAN single point, 2 runs (56 atoms): 8 s (24 k-points) and 19 s (96 k-points) on 16 vCPUs (AMD EPYC).", "r²SCAN single point with band energies, 2 runs (56 atoms, 24 k-points): 16 s (bands at 39 k-points) and 18 s (bands at 59 k-points) on 16 vCPUs (AMD EPYC).", "r²SCAN+SOC single point with band energies (56 atoms, 24 k-points, with a search for the band edges over many further k-points): 74 s on 16 vCPUs (AMD EPYC).", "Together these used 36 vCPU-minutes."]}}